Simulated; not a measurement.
{"formula": "V7Sb3O24", "space_group": "P1", "property": "Bader charges", "method": {"name": "r²SCAN+U (U = 1 eV on V), with Bader's analysis of the density", "program": "our DFT code", "known_error": "In our tests on over 100 crystals, our DFT code's and VASP's mean charges of an element differed by 0.01 e in the median, and by about 0.3 e at most, in perchlorates, where our DFT code's match a calculation with all the electrons."}, "notes": ["Sites are numbered by element in the order of the structure's list, and are given only where an element's atoms differ by 0.05 e or more.", "A Bader charge is not an oxidation state: in a salt it's usually smaller, and in an alloy it also counts how the atoms share the space.", "Our own script averages the atoms' charges, and gives any maximum of the density on a bond between two like atoms of a non-metal or metalloid to those atoms.", "The values leave out spin–orbit coupling.", "The remaining notes are on the crystal's structure and ground state.", "In our tests on oxides, the gap in r²SCAN with a U missed measured ones by 0.5 eV on average, and was about as often too wide as too narrow.", "r²SCAN+U can choose the wrong magnetic order, or give one to a crystal that really has none.", "With a U, an order of the d orbitals can distort a crystal far more than it really does."], "caution": "The crystal's structure or ground state is in some doubt; see the notes after the results.", "values": {"mean_charges_e": {"V": 2.31, "Sb": 3.21, "O": -1.07}, "charges_of_unlike_sites_e": {"V1": 2.34, "V2": 2.34, "V3": 2.34, "V4": 2.34, "V5": 2.34, "V6": 2.34, "V7": 2.12, "O1": -0.97, "O2": -1.12, "O3": -0.96, "O4": -1.09, "O5": -1.12, "O6": -1.12, "O7": -1.12, "O8": -1.12, "O9": -1.09, "O10": -1.12, "O11": -1.11, "O12": -1.11, "O13": -1.12, "O14": -1.13, "O15": -1.12, "O16": -1.11, "O17": -0.98, "O18": -0.94, "O19": -1.11, "O20": -0.99, "O21": -1.11, "O22": -1.12, "O23": -0.95, "O24": -1.09}, "mean_basin_volumes_Å3": {"V": 7.6, "Sb": 8.7, "O": 17.0}}, "structure": {"cell": {"a": 8.894, "b": 8.896, "c": 9.32, "alpha": 61.58, "beta": 90, "gamma": 60.03}, "sites": [["V", "1a", 0, 0, 0], ["V", "1a", 0.0648, 0.4327, 0.4952], ["V", "1a", 0.2759, 0.4327, 0.0006], ["V", "1a", 0.5012, 0.7108, 0.4987], ["V", "1a", 0.5666, 0.7093, 0.0001], ["V", "1a", 0.7797, 0.9967, 0.4966], ["V", "1a", 0.8892, 0.4972, 0.823], ["Sb", "1a", 0.1735, 0.9327, 0.6699], ["Sb", "1a", 0.3852, 0.5041, 0.3125], ["Sb", "1a", 0.6765, 0.9245, 0.1826], ["O", "1a", 0.0234, 0.4229, 0.6701], ["O", "1a", 0.0377, 0.0123, 0.8153], ["O", "1a", 0.1171, 0.3966, 0.9686], ["O", "1a", 0.1344, 0.202, 0.5176], ["O", "1a", 0.2035, 0.8094, 0.1673], ["O", "1a", 0.2305, 0.6518, 0.8162], ["O", "1a", 0.2317, 0.4831, 0.4609], ["O", "1a", 0.2566, 0.4726, 0.1667], ["O", "1a", 0.2922, 0.8471, 0.521], ["O", "1a", 0.3975, 0.8481, 0.8112], ["O", "1a", 0.4908, 0.2252, 0.0446], ["O", "1a", 0.5147, 0.537, 0.4542], ["O", "1a", 0.5254, 0.8918, 0.3347], ["O", "1a", 0.5397, 0.5273, 0.1625], ["O", "1a", 0.5545, 0.8831, 0.0446], ["O", "1a", 0.5628, 0.201, 0.4546], ["O", "1a", 0.6659, 0.5812, 0.6777], ["O", "1a", 0.763, 0.5806, 0.9742], ["O", "1a", 0.7952, 0.9648, 0.3269], ["O", "1a", 0.8259, 0.7811, 0.6721], ["O", "1a", 0.8317, 0.9541, 0.0368], ["O", "1a", 0.8646, 0.6237, 0.3246], ["O", "1a", 0.9338, 0.2245, 0.9723], ["O", "1a", 0.9401, 0.0419, 0.5242]], "relaxed_in": "r²SCAN+U (U = 1 eV on V)", "starting_structure": "a guess, made by putting other elements into another crystal's structure, and relaxing or resizing it with learned potentials"}, "ground_state": {"method": "r²SCAN+U", "program": "our DFT code", "energy_above_hull_meV_per_atom": 0, "magnetic_order": "ferromagnetic", "kind_of_order_is_decided_in_this_method": false}, "notes_on_the_results": {"notes": ["The basins leave out 9% of the cell, where the density is under 0.001 electrons per bohr³.", "The remaining notes are on the crystal's structure and ground state.", "The crystal's structure is within 0.1 Å of space group R3.", "The crystal's relaxation began in space group R3 with 34 atoms in the primitive cell, and didn't keep that symmetry.", "The magnetic order is undecided, since the lowest states are too close to rank with confidence. The spins lie 8.9 Å or more apart and hardly couple, so they would be paramagnetic at all but the lowest temperatures.", "The gap depends on the order: in r²SCAN+U and on the same k-points, another state, with opposed spins and no net moment, has a gap that is 0.06 eV wider."]}, "run_times": {"this_property": ["Our DFT code, r²SCAN+U single point with Bader charges (34 atoms, 80 k-points, spin-polarised): 2.9 min on 16 vCPUs (AMD EPYC)."]}}